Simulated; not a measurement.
{"formula": "Ga2O3", "space_group": "Pbcn", "property": "refractive index and optical absorption", "method": {"name": "r²SCAN by independent particles, moved to HSE06's gap, without excitons, local fields, phonons or spin–orbit coupling", "program": "dft", "known_error": "In our tests on 54 crystals with direct gaps over 1.2 eV, it missed the refractive index measured below the gap by 3% on average, while Abbe numbers were about a quarter too high, and absorption near the edge was often only half the measured."}, "notes": ["The remaining notes are on the crystal's structure and ground state.", "The gap in r²SCAN is typically 20 to 30% too narrow, by our tests."], "caution": "The crystal's structure or ground state is in some doubt; see the notes after the results.", "values": {"refractive_index_at_long_wavelengths": 1.96, "electronic_permittivity": 3.85, "refractive_index_at_589_nm": 1.99, "refractive_index_at_589_nm_by_polarisation": {"along a": 1.99, "along b": 2.0, "along c": 2.0}, "birefringence_at_long_wavelengths": 0.011, "birefringence_at_589_nm": 0.011, "abbe_number": 44, "onset_of_direct_absorption_at_1_per_μm_eV": 4.63, "onset_above_band_gap_eV": 0.33, "onset_of_direct_absorption_at_10_per_μm_eV": 5.27, "direct_absorption_at_589_nm_per_μm": 0, "efficiency_of_an_ideal_solar_cell_0.5_μm_thick_by_direct_absorption_percent": 0.0}, "measured": ["Measured on Ga2O3 (β, C2/m): electronic permittivity 3.57.", "Measured on Ga2O3 (C2/m): electronic permittivity 3.61.", "Measured on Ga2O3 (β, C2/m): refractive index 1.95 (at 800 nm, approximate, anisotropy very small).", "Measured on Ga2O3 (C2/m): refractive index 1.92 (at 589 nm).", "Measured on Ga2O3 (C2/m): refractive index 1.88 (single crystal, at 980 nm, higher of two values).", "Measured on Ga2O3 (β, C2/m): refractive index 1.95 (at 589 nm).", "Measured on Ga2O3 (C2/m): refractive index 1.93.", "Measured on Ga2O3 (β, C2/m): refractive index 1.89."], "structure": {"cell": {"a": 7.35, "b": 4.996, "c": 5.11}, "sites": [["Ga", "8d", 0.1138, 0.2473, 0.0286], ["O", "4c", 0, 0.9526, 0.25], ["O", "8d", 0.1537, 0.3925, 0.3972]], "relaxed_in": "r²SCAN", "starting_structure": "a calculated one from the Materials Cloud three-dimensional crystals database, as copied in the data set Massive Atomic Diversity"}, "ground_state": {"method": "r²SCAN", "program": "dft", "energy_above_hull_meV_per_atom": 77, "magnetic_order": "none"}, "notes_on_the_results": {"notes": ["Every transition is moved up by 1.04 eV, which makes the least direct gap 4.46 eV, as in HSE06. The band gap in HSE06 is 4.30 eV, and without phonons nothing is absorbed between the two.", "The transition across r²SCAN's least direct gap, at Γ, is weak: its Kane energy 2|p|²/m is 0.20 eV, as a mean over polarisations (0.00 along a, 0.00 along b and 0.60 along c). The first transition at that point whose mean Kane energy is 1 eV or more lies 0.08 eV higher.", "The polarisations' onsets lie close together: their spread, from where one reaches 1 per μm to where all do, is 0.08 eV.", "Up to 11 eV, the mean ε₂, smoothed, has a peak of 5.1 at 9.1 eV.", "The onsets share the error of HSE06's gap. In our tests on crystals other than halides to which it gave 4 to 6 eV, HSE06 missed 14 measured band gaps by 0.4 eV on average, nearly always too narrow, and 28 edges of absorption by as much, either way.", "The remaining notes are on the crystal's structure and ground state.", "The crystal lies 77 meV per atom above another structure of this formula, a measured one (COD 2004987) in space group C2/m."]}, "run_times": {"this_property": ["HSE06 single point with band energies (20 atoms, 36 k-points, bands at 4 k-points): 83 s on 16 vCPUs (Intel Xeon).", "r²SCAN single point with independent-particle optics, 2 runs (20 atoms, 96 k-points): 15 s (1 k-point for the optics, 29 empty bands) and 7.3 min (48 empty bands) on 4 vCPUs (AMD EPYC).", "Together these used 52 vCPU-minutes."]}}